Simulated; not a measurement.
{"material": "amorphous Al₀.₈Zr₀.₂O₁.₆ on 3C-SiC", "family": "amorphous insulators on silicon, germanium and other cubic channels", "design": {"channel": "3C-SiC", "host": "Al", "guest": "Zr", "share": 0.2, "nitrogen": 0}, "what": "one periodic stack of amorphous Al₀.₈Zr₀.₂O₁.₆ and 3C-SiC(001), with two interfaces", "formula": "Al28Zr7C60O76Si70", "method": "A stack is periodic, with two abrupt interfaces on 3C-SiC(001), and has no native oxide, interlayer, hydrogen or fixed charge. Both of the channel's faces end in Si. The insulator has just enough extra anions to take the electrons of the faces' cut bonds. The insulator was melted and quenched between the faces by the learned potential PET-MAD, with every mass set to 25 u, under restraints that keep the channel whole, its back bonds free of anions, the anions apart and the film unpolarised. Then r²SCAN relaxed it for up to about eight steps at one k-point, with the channel's inner planes held, and lined up the two sides by the potentials at their atoms. The insulator's edges are medians over 6 cells of the glass alone, which PET-MAD quenched and r²SCAN relaxed. They are from PBE0 with 1/ε∞ of exact exchange, in one snapshot of PET-MAD's zero-point and 300 K vibrations. The channel's edges are HSE06's at r²SCAN's lattice, with the valence edge raised as spin–orbit coupling raises r²SCAN's. The code is our DFT code, but for the channel's lattice and spin–orbit shift and the glass's ε∞, which are VASP's.", "check_against_measurements": {"summary": "This method failed its check, against internal photoemission from one group on 12 channels and photoemission from seven groups on silicon. Between channels, a change in the insulator's conduction edge over the channel's valence edge was 0.68 eV off (root mean square), where 0.5 was allowed and predicting no change gives 0.70. A change of insulator was 0.69 eV off for electrons, against 0.64, and 0.87 for holes, against 0.92. Without silica, both were about twice as far off as predicting no change. Against internal photoemission, the conduction edges of insulators other than silica lay 0.5 eV too low on silicon, on average, and 0.5 eV too high on germanium. Barriers for holes were 0.7 eV too high on average, and Al₂O₃'s and HfO₂'s on silicon 0.9 to 2.3 eV too high. Nine of the alloy channels weren't compared, SiGe among them. The channel's gap, which the barrier for electrons subtracts, is unchecked, as are the density, the permittivity and the bonds.", "properties": {}}, "caveats": ["The potential feels no long-range field, and it sets where the ions near the interface end up, and so the interface's dipole. Melting eight pairs again in r²SCAN moved their mean barriers by up to 0.7 eV, and the standard errors leave that out.", "A stack has a gap if r²SCAN gives it over 0.3 eV at its one k-point. The others are averaged in, and the mean is unsound if they are the majority.", "By our own rule, a cell is partly crystallised if its cations' strongest Bragg peak is over half a perfect crystal's. Glassy ones have 0.15 to 0.4 of it, and some lie between.", "The hybrid's gaps of these glasses can miss those of real films by about 2 eV either way. Silica's is 9.9 eV against a measured 8.9 (Afanas'ev and Stesmans, 2000)."], "this_stack": {"electron_barrier_ev": 1.535, "hole_barrier_ev": 3.164, "r2scan_gap_at_one_k_point_ev": 2.454}, "mean_of_all_stacks": {"electron_barrier_ev": 2.223, "hole_barrier_ev": 2.474, "percent_with_a_gap": 100.0}, "partly_crystallised": false, "strongest_bragg_peak_of_the_cations": 0.287, "mean_atom_of_the_channel_faces": {"bonds_to_insulator_anions": 2.05, "bonds_to_insulator_cations": 0.0, "bonds_along_the_face": 0.0, "share_with_under_four_bonds": 0.0}, "largest_force_left_ev_angstrom": 0.118, "quench_ps": 13.8, "structure_from_learned_potential": {"lattice_angstrom": [[8.708, 4.354, 0.0], [-4.354, 8.708, 0.0], [0.0, 0.0, 30.165]], "sites_fractional": [["Si", 0.0218, 0.9985, 0.4346], ["Si", 0.2973, 0.0999, 0.4266], ["Si", 0.2135, 0.4055, 0.4283], ["Si", 0.4922, 0.4982, 0.428], ["Si", 0.3936, 0.7984, 0.4254], ["Si", 0.665, 0.9116, 0.4404], ["Si", 0.5703, 0.2033, 0.4328], ["Si", 0.9343, 0.2991, 0.4393], ["Si", 0.7841, 0.6048, 0.4442], ["Si", 0.1104, 0.7039, 0.4283], ["C", 0.2503, 0.2519, 0.3936], ["C", 0.3473, 0.9501, 0.3926], ["C", 0.4455, 0.6489, 0.3935], ["C", 0.5427, 0.349, 0.394], ["C", 0.6438, 0.0559, 0.3992], ["C", 0.7479, 0.7585, 0.4044], ["C", 0.8505, 0.4492, 0.405], ["C", 0.9542, 0.147, 0.4], ["C", 0.0548, 0.8532, 0.3958], ["C", 0.1557, 0.554, 0.3946], ["Si", 0.098, 0.1995, 0.3601], ["Si", 0.1988, 0.9005, 0.3582], ["Si", 0.3001, 0.6002, 0.3579], ["Si", 0.399, 0.2997, 0.3582], ["Si", 0.5015, 0.0014, 0.3597], ["Si", 0.6033, 0.702, 0.362], ["Si", 0.7021, 0.3989, 0.3632], ["Si", 0.7994, 0.1007, 0.3632], ["Si", 0.8965, 0.802, 0.3633], ["Si", 0.9967, 0.5006, 0.3627], ["C", 0.15, 0.05, 0.3248], ["C", 0.45, 0.15, 0.3248], ["C", 0.35, 0.45, 0.3248], ["C", 0.65, 0.55, 0.3248], ["C", 0.55, 0.85, 0.3248], ["C", 0.85, 0.95, 0.3248], ["C", 0.75, 0.25, 0.3248], ["C", 0.05, 0.35, 0.3248], ["C", 0.95, 0.65, 0.3248], ["C", 0.25, 0.75, 0.3248], ["Si", 0.0, 0.0, 0.2887], ["Si", 0.3, 0.1, 0.2887], ["Si", 0.2, 0.4, 0.2887], ["Si", 0.5, 0.5, 0.2887], ["Si", 0.4, 0.8, 0.2887], ["Si", 0.7, 0.9, 0.2887], ["Si", 0.6, 0.2, 0.2887], ["Si", 0.9, 0.3, 0.2887], ["Si", 0.8, 0.6, 0.2887], ["Si", 0.1, 0.7, 0.2887], ["C", 0.25, 0.25, 0.2526], ["C", 0.35, 0.95, 0.2526], ["C", 0.45, 0.65, 0.2526], ["C", 0.55, 0.35, 0.2526], ["C", 0.65, 0.05, 0.2526], ["C", 0.75, 0.75, 0.2526], ["C", 0.85, 0.45, 0.2526], ["C", 0.95, 0.15, 0.2526], ["C", 0.05, 0.85, 0.2526], ["C", 0.15, 0.55, 0.2526], ["Si", 0.1, 0.2, 0.2165], ["Si", 0.2, 0.9, 0.2165], ["Si", 0.3, 0.6, 0.2165], ["Si", 0.4, 0.3, 0.2165], ["Si", 0.5, 1.0, 0.2165], ["Si", 0.6, 0.7, 0.2165], ["Si", 0.7, 0.4, 0.2165], ["Si", 0.8, 0.1, 0.2165], ["Si", 0.9, 0.8, 0.2165], ["Si", 1.0, 0.5, 0.2165], ["C", 0.15, 0.05, 0.1804], ["C", 0.45, 0.15, 0.1804], ["C", 0.35, 0.45, 0.1804], ["C", 0.65, 0.55, 0.1804], ["C", 0.55, 0.85, 0.1804], ["C", 0.85, 0.95, 0.1804], ["C", 0.75, 0.25, 0.1804], ["C", 0.05, 0.35, 0.1804], ["C", 0.95, 0.65, 0.1804], ["C", 0.25, 0.75, 0.1804], ["Si", 0.0, 0.0, 0.1443], ["Si", 0.3, 0.1, 0.1443], ["Si", 0.2, 0.4, 0.1443], ["Si", 0.5, 0.5, 0.1443], ["Si", 0.4, 0.8, 0.1443], ["Si", 0.7, 0.9, 0.1443], ["Si", 0.6, 0.2, 0.1443], ["Si", 0.9, 0.3, 0.1443], ["Si", 0.8, 0.6, 0.1443], ["Si", 0.1, 0.7, 0.1443], ["C", 0.25, 0.25, 0.1083], ["C", 0.35, 0.95, 0.1083], ["C", 0.45, 0.65, 0.1083], ["C", 0.55, 0.35, 0.1083], ["C", 0.65, 0.05, 0.1083], ["C", 0.75, 0.75, 0.1083], ["C", 0.85, 0.45, 0.1083], ["C", 0.95, 0.15, 0.1083], ["C", 0.05, 0.85, 0.1083], ["C", 0.15, 0.55, 0.1083], ["Si", 0.102, 0.1994, 0.0731], ["Si", 0.1996, 0.9, 0.0733], ["Si", 0.2956, 0.5981, 0.0701], ["Si", 0.3969, 0.3015, 0.0714], ["Si", 0.5023, 0.9989, 0.072], ["Si", 0.6024, 0.7018, 0.0708], ["Si", 0.6994, 0.4006, 0.0735], ["Si", 0.7975, 0.1016, 0.0724], ["Si", 0.8942, 0.8012, 0.0698], ["Si", 0.0021, 0.5006, 0.0698], ["C", 0.1507, 0.0491, 0.0378], ["C", 0.4507, 0.1496, 0.0376], ["C", 0.3422, 0.4474, 0.0315], ["C", 0.6476, 0.5457, 0.0372], ["C", 0.554, 0.8524, 0.0327], ["C", 0.842, 0.9558, 0.0343], ["C", 0.7497, 0.2539, 0.0371], ["C", 0.0553, 0.3444, 0.0355], ["C", 0.9436, 0.6518, 0.0304], ["C", 0.2461, 0.754, 0.0363], ["Si", 0.9962, 0.0124, 0.0028], ["Si", 0.3063, 0.0834, 0.0028], ["Si", 0.1988, 0.3629, 0.9922], ["Si", 0.4984, 0.5047, 0.9994], ["Si", 0.3981, 0.7967, 0.0006], ["Si", 0.6918, 0.9317, 0.9925], ["Si", 0.5942, 0.2163, 0.0023], ["Si", 0.9049, 0.291, 0.0024], ["Si", 0.791, 0.5664, 0.9967], ["Si", 0.0937, 0.7333, 0.9981], ["Zr", 0.2515, 0.9673, 0.8348], ["O", 0.9193, 0.923, 0.6419], ["O", 0.4284, 0.1424, 0.4561], ["O", 0.4087, 0.7317, 0.5346], ["Al", 0.0573, 0.5477, 0.9226], ["O", 0.1318, 0.9538, 0.7847], ["O", 0.1297, 0.4021, 0.9448], ["O", 0.745, 0.4663, 0.7098], ["Al", 0.4752, 0.6919, 0.5847], ["Al", 0.2305, 0.7372, 0.7347], ["Al", 0.974, 0.3865, 0.777], ["O", 0.0993, 0.1637, 0.7119], ["O", 0.654, 0.6999, 0.5917], ["Al", 0.7762, 0.6702, 0.8083], ["Al", 0.6111, 0.1166, 0.6431], ["O", 0.2247, 0.6814, 0.7884], ["O", 0.3782, 0.8479, 0.7223], ["O", 0.3524, 0.4523, 0.4557], ["Zr", 0.2595, 0.1719, 0.5762], ["O", 0.5834, 0.2964, 0.7718], ["O", 0.7884, 0.6505, 0.5011], ["O", 0.9124, 0.6679, 0.9047], ["O", 0.8677, 0.429, 0.9737], ["O", 0.7264, 0.8635, 0.9451], ["Al", 0.6059, 0.2896, 0.5294], ["O", 0.4429, 0.6511, 0.975], ["O", 0.1676, 0.052, 0.4569], ["O", 0.0152, 0.4807, 0.7271], ["O", 0.9806, 0.665, 0.459], ["O", 0.8811, 0.9823, 0.7338], ["O", 0.7461, 0.2011, 0.5513], ["O", 0.2521, 0.9781, 0.5515], ["Al", 0.9847, 0.8624, 0.7675], ["O", 0.8766, 0.8104, 0.5664], ["O", 0.1356, 0.8868, 0.8782], ["O", 0.1493, 0.6565, 0.9556], ["O", 0.6391, 0.2766, 0.474], ["O", 0.5475, 0.3573, 0.9747], ["O", 0.8953, 0.276, 0.6395], ["Al", 0.2695, 0.8225, 0.5195], ["O", 0.1252, 0.7168, 0.6129], ["Zr", 0.9502, 0.0941, 0.6767], ["Al", 0.7626, 0.8362, 0.6173], ["Al", 0.4748, 0.3762, 0.6008], ["O", 0.9405, 0.9389, 0.4781], ["O", 0.6489, 0.8319, 0.6779], ["O", 0.2959, 0.3467, 0.7221], ["Zr", 0.3593, 0.2939, 0.7891], ["O", 0.8092, 0.7325, 0.7491], ["O", 0.2539, 0.7623, 0.4573], ["O", 0.6082, 0.6053, 0.7818], ["Zr", 0.9301, 0.2853, 0.5706], ["O", 0.9221, 0.7844, 0.8199], ["O", 0.6076, 0.3026, 0.6346], ["Al", 0.2144, 0.5414, 0.8226], ["O", 0.1464, 0.386, 0.7998], ["O", 0.8965, 0.5037, 0.5747], ["O", 0.7239, 0.1634, 0.6926], ["Al", 0.4721, 0.8653, 0.6708], ["O", 0.32, 0.1635, 0.8365], ["Al", 0.7381, 0.5838, 0.555], ["Al", 0.1726, 0.4603, 0.699], ["O", 0.2737, 0.6114, 0.6956], ["O", 0.1486, 0.076, 0.6315], ["O", 0.3744, 0.1106, 0.7524], ["O", 0.9501, 0.1514, 0.9748], ["O", 0.7013, 0.9844, 0.487], ["O", 0.1261, 0.4794, 0.6425], ["Al", 0.7086, 0.1633, 0.7537], ["O", 0.6389, 0.083, 0.9734], ["O", 0.1006, 0.7797, 0.5296], ["O", 0.9671, 0.075, 0.5572], ["O", 0.2651, 0.2164, 0.9736], ["O", 0.8412, 0.4994, 0.799], ["Al", 0.6892, 0.448, 0.7657], ["O", 0.3958, 0.5361, 0.6055], ["O", 0.3893, 0.7752, 0.6301], ["O", 0.6729, 0.9927, 0.6095], ["Al", 0.4534, 0.9515, 0.7643], ["O", 0.5182, 0.8435, 0.4564], ["Al", 0.7337, 0.8785, 0.7256], ["O", 0.6575, 0.7005, 0.8572], ["Al", 0.933, 0.7699, 0.5092], ["O", 0.1275, 0.3037, 0.5558], ["O", 0.4302, 0.8492, 0.814], ["O", 0.0806, 0.3666, 0.457], ["Al", 0.4968, 0.6639, 0.8234], ["O", 0.0405, 0.8782, 0.9747], ["Al", 0.7369, 0.7165, 0.9129], ["Zr", 0.0611, 0.9071, 0.5879], ["O", 0.4582, 0.0464, 0.6654], ["O", 0.896, 0.2286, 0.4861], ["Al", 0.9969, 0.5862, 0.6178], ["O", 0.8731, 0.6482, 0.654], ["O", 0.3385, 0.2749, 0.6318], ["O", 0.6984, 0.6017, 0.9538], ["O", 0.6296, 0.9909, 0.7591], ["Al", 0.8341, 0.0753, 0.5134], ["Al", 0.0254, 0.7518, 0.8677], ["Al", 0.9091, 0.6269, 0.7103], ["O", 0.4475, 0.2508, 0.5561], ["Al", 0.2666, 0.6265, 0.6364], ["O", 0.3932, 0.5052, 0.8267], ["Al", 0.7486, 0.3404, 0.6695], ["Zr", 0.288, 0.1635, 0.6868], ["O", 0.8554, 0.255, 0.7673], ["O", 0.1183, 0.59, 0.8677], ["O", 0.625, 0.547, 0.4547], ["O", 0.3507, 0.942, 0.9744], ["O", 0.6134, 0.4513, 0.5563], ["O", 0.0524, 0.7592, 0.7232]]}, "structure_after_r2scan": {"lattice_angstrom": [[8.708, 4.354, 0.0], [-4.354, 8.708, 0.0], [0.0, 0.0, 30.165]], "sites_fractional": [["Si", 0.0278, 0.9965, 0.4344], ["Si", 0.3012, 0.1009, 0.4269], ["Si", 0.2151, 0.4052, 0.4286], ["Si", 0.4923, 0.4984, 0.4287], ["Si", 0.3974, 0.7997, 0.4254], ["Si", 0.6685, 0.9085, 0.4402], ["Si", 0.5747, 0.2027, 0.4331], ["Si", 0.9379, 0.2964, 0.4403], ["Si", 0.7825, 0.5996, 0.4437], ["Si", 0.1158, 0.7025, 0.4275], ["C", 0.252, 0.2519, 0.394], ["C", 0.3493, 0.9505, 0.3928], ["C", 0.447, 0.649, 0.3938], ["C", 0.5442, 0.3489, 0.3949], ["C", 0.6457, 0.0545, 0.3995], ["C", 0.7498, 0.7563, 0.4048], ["C", 0.8519, 0.4467, 0.4059], ["C", 0.9556, 0.1456, 0.4007], ["C", 0.058, 0.852, 0.3956], ["C", 0.1585, 0.5524, 0.3944], ["Si", 0.0995, 0.1996, 0.3604], ["Si", 0.2009, 0.901, 0.3581], ["Si", 0.3019, 0.6003, 0.3578], ["Si", 0.4003, 0.3, 0.3585], ["Si", 0.5026, 0.0017, 0.3598], ["Si", 0.604, 0.7016, 0.362], ["Si", 0.7025, 0.3984, 0.3634], ["Si", 0.8004, 0.1003, 0.3633], ["Si", 0.8982, 0.8013, 0.3633], ["Si", 0.9982, 0.5, 0.3629], ["C", 0.15, 0.05, 0.3248], ["C", 0.45, 0.15, 0.3248], ["C", 0.35, 0.45, 0.3248], ["C", 0.65, 0.55, 0.3248], ["C", 0.55, 0.85, 0.3248], ["C", 0.85, 0.95, 0.3248], ["C", 0.75, 0.25, 0.3248], ["C", 0.05, 0.35, 0.3248], ["C", 0.95, 0.65, 0.3248], ["C", 0.25, 0.75, 0.3248], ["Si", 0.0, 0.0, 0.2887], ["Si", 0.3, 0.1, 0.2887], ["Si", 0.2, 0.4, 0.2887], ["Si", 0.5, 0.5, 0.2887], ["Si", 0.4, 0.8, 0.2887], ["Si", 0.7, 0.9, 0.2887], ["Si", 0.6, 0.2, 0.2887], ["Si", 0.9, 0.3, 0.2887], ["Si", 0.8, 0.6, 0.2887], ["Si", 0.1, 0.7, 0.2887], ["C", 0.25, 0.25, 0.2526], ["C", 0.35, 0.95, 0.2526], ["C", 0.45, 0.65, 0.2526], ["C", 0.55, 0.35, 0.2526], ["C", 0.65, 0.05, 0.2526], ["C", 0.75, 0.75, 0.2526], ["C", 0.85, 0.45, 0.2526], ["C", 0.95, 0.15, 0.2526], ["C", 0.05, 0.85, 0.2526], ["C", 0.15, 0.55, 0.2526], ["Si", 0.1, 0.2, 0.2165], ["Si", 0.2, 0.9, 0.2165], ["Si", 0.3, 0.6, 0.2165], ["Si", 0.4, 0.3, 0.2165], ["Si", 0.5, 1.0, 0.2165], ["Si", 0.6, 0.7, 0.2165], ["Si", 0.7, 0.4, 0.2165], ["Si", 0.8, 0.1, 0.2165], ["Si", 0.9, 0.8, 0.2165], ["Si", 1.0, 0.5, 0.2165], ["C", 0.15, 0.05, 0.1804], ["C", 0.45, 0.15, 0.1804], ["C", 0.35, 0.45, 0.1804], ["C", 0.65, 0.55, 0.1804], ["C", 0.55, 0.85, 0.1804], ["C", 0.85, 0.95, 0.1804], ["C", 0.75, 0.25, 0.1804], ["C", 0.05, 0.35, 0.1804], ["C", 0.95, 0.65, 0.1804], ["C", 0.25, 0.75, 0.1804], ["Si", 0.0, 0.0, 0.1443], ["Si", 0.3, 0.1, 0.1443], ["Si", 0.2, 0.4, 0.1443], ["Si", 0.5, 0.5, 0.1443], ["Si", 0.4, 0.8, 0.1443], ["Si", 0.7, 0.9, 0.1443], ["Si", 0.6, 0.2, 0.1443], ["Si", 0.9, 0.3, 0.1443], ["Si", 0.8, 0.6, 0.1443], ["Si", 0.1, 0.7, 0.1443], ["C", 0.25, 0.25, 0.1083], ["C", 0.35, 0.95, 0.1083], ["C", 0.45, 0.65, 0.1083], ["C", 0.55, 0.35, 0.1083], ["C", 0.65, 0.05, 0.1083], ["C", 0.75, 0.75, 0.1083], ["C", 0.85, 0.45, 0.1083], ["C", 0.95, 0.15, 0.1083], ["C", 0.05, 0.85, 0.1083], ["C", 0.15, 0.55, 0.1083], ["Si", 0.1023, 0.1985, 0.0733], ["Si", 0.1999, 0.8994, 0.0735], ["Si", 0.2961, 0.5978, 0.0705], ["Si", 0.3971, 0.3003, 0.0716], ["Si", 0.5032, 0.9983, 0.0719], ["Si", 0.6031, 0.701, 0.0708], ["Si", 0.6998, 0.4, 0.0734], ["Si", 0.7975, 0.1002, 0.0726], ["Si", 0.8954, 0.8001, 0.0698], ["Si", 0.0023, 0.4997, 0.07], ["C", 0.1509, 0.0482, 0.0384], ["C", 0.4508, 0.1486, 0.038], ["C", 0.3416, 0.4464, 0.0323], ["C", 0.6488, 0.5455, 0.0371], ["C", 0.5562, 0.8515, 0.0329], ["C", 0.843, 0.9544, 0.0348], ["C", 0.7491, 0.2516, 0.0378], ["C", 0.055, 0.3432, 0.0363], ["C", 0.946, 0.6502, 0.0304], ["C", 0.2477, 0.7531, 0.0371], ["Si", 0.997, 0.0104, 0.0037], ["Si", 0.3062, 0.0827, 0.0037], ["Si", 0.1993, 0.3617, 0.9942], ["Si", 0.4978, 0.5023, 0.0008], ["Si", 0.3998, 0.7956, 0.0017], ["Si", 0.6953, 0.9299, 0.9927], ["Si", 0.5947, 0.2138, 0.0031], ["Si", 0.9044, 0.2885, 0.0037], ["Si", 0.7936, 0.5659, 0.997], ["Si", 0.0974, 0.7318, 0.9987], ["Zr", 0.2846, 0.94, 0.8255], ["O", 0.9284, 0.9024, 0.6399], ["O", 0.4322, 0.1438, 0.4567], ["O", 0.4159, 0.706, 0.5352], ["Al", 0.0756, 0.5498, 0.9225], ["O", 0.1794, 0.8925, 0.7701], ["O", 0.1311, 0.4035, 0.9472], ["O", 0.7827, 0.4323, 0.7181], ["Al", 0.4923, 0.6726, 0.5841], ["Al", 0.255, 0.7216, 0.7373], ["Al", 0.0117, 0.3548, 0.7812], ["O", 0.1194, 0.1459, 0.712], ["O", 0.6719, 0.6912, 0.5904], ["Al", 0.8045, 0.6458, 0.8075], ["Al", 0.6404, 0.1173, 0.6477], ["O", 0.26, 0.6444, 0.7885], ["O", 0.4143, 0.8208, 0.7207], ["O", 0.353, 0.4522, 0.4564], ["Zr", 0.2888, 0.1473, 0.5787], ["O", 0.6123, 0.2588, 0.7751], ["O", 0.7996, 0.639, 0.5008], ["O", 0.9354, 0.6694, 0.9026], ["O", 0.8645, 0.4248, 0.9755], ["O", 0.7372, 0.8648, 0.9452], ["Al", 0.6262, 0.2777, 0.5306], ["O", 0.4467, 0.6496, 0.9765], ["O", 0.1718, 0.0525, 0.4571], ["O", 0.0519, 0.4375, 0.7302], ["O", 0.9919, 0.6617, 0.4593], ["O", 0.9186, 0.9529, 0.7302], ["O", 0.7635, 0.1842, 0.552], ["O", 0.269, 0.9557, 0.5525], ["Al", 0.0099, 0.8245, 0.7612], ["O", 0.8842, 0.8074, 0.5634], ["O", 0.1633, 0.8726, 0.8688], ["O", 0.161, 0.6602, 0.9563], ["O", 0.6519, 0.2673, 0.4746], ["O", 0.5479, 0.3558, 0.9761], ["O", 0.9223, 0.2615, 0.6353], ["Al", 0.2808, 0.8013, 0.5194], ["O", 0.1361, 0.694, 0.6167], ["Zr", 0.9755, 0.0809, 0.6729], ["Al", 0.767, 0.8448, 0.611], ["Al", 0.5004, 0.3599, 0.6049], ["O", 0.9532, 0.9332, 0.4789], ["O", 0.679, 0.8114, 0.6725], ["O", 0.3287, 0.3183, 0.7256], ["Zr", 0.3949, 0.2664, 0.7926], ["O", 0.8289, 0.7043, 0.7465], ["O", 0.2591, 0.7601, 0.4577], ["O", 0.6458, 0.5587, 0.7871], ["Zr", 0.9532, 0.2702, 0.5647], ["O", 0.95, 0.7647, 0.8153], ["O", 0.6405, 0.3048, 0.6399], ["Al", 0.2463, 0.514, 0.8258], ["O", 0.181, 0.3547, 0.805], ["O", 0.9242, 0.4909, 0.5721], ["O", 0.7627, 0.1354, 0.693], ["Al", 0.5014, 0.8499, 0.6688], ["O", 0.345, 0.1335, 0.8375], ["Al", 0.7613, 0.5727, 0.555], ["Al", 0.2096, 0.4381, 0.7018], ["O", 0.305, 0.5923, 0.6979], ["O", 0.1723, 0.0477, 0.6328], ["O", 0.3975, 0.0754, 0.7573], ["O", 0.9505, 0.1495, 0.9762], ["O", 0.7127, 0.9736, 0.4872], ["O", 0.1649, 0.4556, 0.6448], ["Al", 0.7412, 0.135, 0.7525], ["O", 0.639, 0.0806, 0.9742], ["O", 0.1108, 0.7619, 0.5314], ["O", 0.9849, 0.0591, 0.5576], ["O", 0.2648, 0.216, 0.975], ["O", 0.8874, 0.4801, 0.8018], ["Al", 0.7345, 0.4006, 0.7735], ["O", 0.4217, 0.5198, 0.6089], ["O", 0.4083, 0.763, 0.6292], ["O", 0.6736, 0.9955, 0.6084], ["Al", 0.4937, 0.921, 0.7619], ["O", 0.5203, 0.8442, 0.4573], ["Al", 0.769, 0.854, 0.7199], ["O", 0.6878, 0.6888, 0.8564], ["Al", 0.9446, 0.7615, 0.5075], ["O", 0.1562, 0.2796, 0.5596], ["O", 0.4653, 0.8205, 0.8116], ["O", 0.0829, 0.3674, 0.458], ["Al", 0.5304, 0.6332, 0.8245], ["O", 0.042, 0.8763, 0.9758], ["Al", 0.7601, 0.719, 0.9124], ["Zr", 0.0764, 0.8864, 0.5876], ["O", 0.4939, 0.0324, 0.6723], ["O", 0.911, 0.2222, 0.4886], ["Al", 0.0285, 0.5462, 0.6186], ["O", 0.8918, 0.5436, 0.6568], ["O", 0.3697, 0.2474, 0.6356], ["O", 0.7124, 0.6066, 0.9527], ["O", 0.6675, 0.9617, 0.7565], ["Al", 0.8474, 0.0604, 0.5134], ["Al", 0.0512, 0.737, 0.863], ["Al", 0.9285, 0.572, 0.7152], ["O", 0.4721, 0.2385, 0.5594], ["Al", 0.2894, 0.611, 0.6391], ["O", 0.4246, 0.4786, 0.8316], ["Al", 0.7986, 0.3745, 0.6632], ["Zr", 0.3135, 0.1378, 0.6908], ["O", 0.8741, 0.2347, 0.7756], ["O", 0.1433, 0.5767, 0.868], ["O", 0.6246, 0.5446, 0.4564], ["O", 0.3515, 0.9409, 0.9761], ["O", 0.6396, 0.4385, 0.5582], ["O", 0.0708, 0.7052, 0.7212]]}, "definitions": "The barrier for holes is the channel's valence edge less the insulator's, and that for electrons is the insulator's conduction edge less the channel's. By our own rule, the glass's valence edge passes over one filled level for every 20 anions, which in oxides usually puts it 0.2 to 0.7 eV under the highest, and with nitrogen can put it further. Its conduction edge passes over up to as many empty levels that are spread over fewer than ten atoms.", "run_times": ["r²SCAN and HSE06 on the channel's crystal in our DFT code (8 atoms): 9 s on 16 vCPUs (AMD EPYC).", "melt, quench and vibrations of the glass with PET-MAD, 6 runs (117 atoms): 1,742 to 2,036 s each on 4 vCPUs (AMD EPYC).", "r²SCAN relaxation of the glass in our DFT code, 6 runs (117 atoms): 76 to 155 s each on 16 vCPUs (AMD EPYC).", "levels of the glass in our DFT code, once with HSE06 and twice with dielectric-dependent PBE0, 6 runs (117 atoms): 183 to 351 s each on 16 vCPUs (AMD EPYC, Intel Xeon).", "melt and quench of the insulator on the channel with PET-MAD, 10 runs (241 atoms): 637 to 1,521 s each on 16 vCPUs (AMD EPYC, Intel Xeon).", "r²SCAN relaxation of the stack in our DFT code, 10 runs (241 atoms): 61 to 133 s each on 16 vCPUs (AMD EPYC, Intel Xeon)."]}